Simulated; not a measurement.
{"material": "amorphous Ta₀.₈Ge₀.₂O₂.₄ on 4H-SiC", "family": "amorphous insulators on GaN and silicon carbide", "design": {"channel": "4H-SiC", "host": "Ta", "guest": "Ge", "share": 0.2, "nitrogen": 0}, "what": "one periodic stack of amorphous Ta₀.₈Ge₀.₂O₂.₄ and 4H-SiC(0001), with two interfaces", "formula": "Ta24C120Ge6H24O84Si120", "method": "Quenched from the melt with the learned potential PET-MAD, and partly relaxed in r²SCAN with the channel's inner planes held. The barriers use this stack's line-up, HSE06 edges for the channel, and dielectric-dependent PBE0 edges for the vibrating glass. The channel is two mirrored halves, whose backs are capped with hydrogen and face each other across a gap.", "check_against_measurements": {"summary": "Barriers for holes were compared with 18 photoemission values from three groups, mostly of simple oxides on GaN. A change of insulator within one group's values was 0.63 eV off, against 1.03 eV for predicting no change, but among the metal oxides alone it was hardly better than predicting no change. Barriers for electrons failed the same check (1.6 eV off, no better than no change), and oxynitrides, the interface's own dipole and the other properties are unchecked.", "properties": {"barrier for holes": {"bar": "missed, with an error in a change of 0.63 eV, where 0.5 was allowed and predicting no change gives 1.03", "least_change_taken_as_resolved": "0.65 eV"}}, "failed": {"barrier for electrons": "an error in a change of 1.63 eV, against a bar of 0.50 and 1.60 for predicting no change"}}, "known_limit": "Against 12 measured cases on GaN and SiC, ten of this method's conduction edges were within about 0.8 eV, as often high as low. MgO's was about 3 eV too low, and that of an oxide of Al and Ti 1.5 eV too high. So a change in the barrier for electrons between insulators was no better than predicting none.", "caveats": ["By our own rule, a cell is partly crystallised if its cations' strongest Bragg peak is over half a perfect crystal's. Glassy ones have 0.15 to 0.4 of it, and some lie between.", "The hybrid's gaps of these glasses can miss those of real films by about 2 eV either way. Silica's is 9.9 eV against a measured 8.9 (Afanas'ev and Stesmans, 2000), and MgO's barriers on GaN are 2.3 eV for holes and 0.1 for electrons, against a measured 1.2 and 2.8 (Supardan and colleagues, 2019)."], "quench_ps": 14.1, "partly_crystallised": false, "strongest_bragg_peak_of_the_cations": 0.221, "barriers_ev": {"electrons": 0.157, "holes": 2.496}, "r2scan_gap_at_one_k_point_ev": 2.426, "largest_force_left_ev_angstrom": 0.099, "structure_from_learned_potential": {"lattice_angstrom": [[9.228, 5.328, 0.0], [-9.228, 5.328, 0.0], [0.0, 0.0, 46.939]], "sites_fractional": [["Si", 0.0044, 0.5107, 0.5848], ["Si", 0.1655, 0.8356, 0.581], ["Si", 0.0001, 0.0029, 0.5831], ["Si", 0.1652, 0.3314, 0.5851], ["Si", 0.3293, 0.6709, 0.5853], ["Si", 0.3311, 0.1642, 0.5839], ["Si", 0.5016, 0.5054, 0.5851], ["Si", 0.6665, 0.8375, 0.5821], ["Si", 0.5003, 0.0048, 0.5824], ["Si", 0.6683, 0.3352, 0.5836], ["Si", 0.8302, 0.6702, 0.5846], ["Si", 0.8344, 0.1708, 0.5836], ["C", 0.1678, 0.6704, 0.5691], ["C", 0.3338, 0.0022, 0.5692], ["C", 0.1676, 0.1679, 0.5701], ["C", 0.3322, 0.5025, 0.5726], ["C", 0.4976, 0.8357, 0.5708], ["C", 0.499, 0.3354, 0.572], ["C", 0.6654, 0.6689, 0.5697], ["C", 0.8343, 0.0046, 0.5701], ["C", 0.6679, 0.1689, 0.5697], ["C", 0.8338, 0.5044, 0.5713], ["C", 0.9971, 0.8347, 0.5703], ["C", 0.0014, 0.3386, 0.5717], ["Si", 0.1669, 0.6667, 0.5298], ["Si", 0.3336, 0.0006, 0.5295], ["Si", 0.167, 0.167, 0.5302], ["Si", 0.333, 0.5005, 0.5312], ["Si", 0.4989, 0.8333, 0.5303], ["Si", 0.4997, 0.3339, 0.5308], ["Si", 0.6664, 0.6665, 0.53], ["Si", 0.8337, 0.001, 0.53], ["Si", 0.6671, 0.167, 0.5299], ["Si", 0.8335, 0.501, 0.5307], ["Si", 0.9988, 0.8332, 0.5301], ["Si", 0.0004, 0.3345, 0.5308], ["C", 0.1667, 0.5, 0.5169], ["C", 0.3333, 0.8333, 0.5169], ["C", 0.1667, 1.0, 0.5169], ["C", 0.3333, 0.3333, 0.5169], ["C", 0.5, 0.6667, 0.5169], ["C", 0.5, 0.1667, 0.5169], ["C", 0.6667, 0.5, 0.5169], ["C", 0.8333, 0.8333, 0.5169], ["C", 0.6667, 1.0, 0.5169], ["C", 0.8333, 0.3333, 0.5169], ["C", 0.0, 0.6667, 0.5169], ["C", 0.0, 0.1667, 0.5169], ["Si", 0.1667, 0.5, 0.4765], ["Si", 0.3333, 0.8333, 0.4765], ["Si", 0.1667, 1.0, 0.4765], ["Si", 0.3333, 0.3333, 0.4765], ["Si", 0.5, 0.6667, 0.4765], ["Si", 0.5, 0.1667, 0.4765], ["Si", 0.6667, 0.5, 0.4765], ["Si", 0.8333, 0.8333, 0.4765], ["Si", 0.6667, 1.0, 0.4765], ["Si", 0.8333, 0.3333, 0.4765], ["Si", 0.0, 0.6667, 0.4765], ["Si", 0.0, 0.1667, 0.4765], ["C", 0.1667, 0.6667, 0.4631], ["C", 0.3333, 0.0, 0.4631], ["C", 0.1667, 0.1667, 0.4631], ["C", 0.3333, 0.5, 0.4631], ["C", 0.5, 0.8333, 0.4631], ["C", 0.5, 0.3333, 0.4631], ["C", 0.6667, 0.6667, 0.4631], ["C", 0.8333, 0.0, 0.4631], ["C", 0.6667, 0.1667, 0.4631], ["C", 0.8333, 0.5, 0.4631], ["C", 0.0, 0.8333, 0.4631], ["C", 0.0, 0.3333, 0.4631], ["Si", 0.1667, 0.6667, 0.4229], ["Si", 0.3333, 0.0, 0.4229], ["Si", 0.1667, 0.1667, 0.4229], ["Si", 0.3333, 0.5, 0.4229], ["Si", 0.5, 0.8333, 0.4229], ["Si", 0.5, 0.3333, 0.4229], ["Si", 0.6667, 0.6667, 0.4229], ["Si", 0.8333, 0.0, 0.4229], ["Si", 0.6667, 0.1667, 0.4229], ["Si", 0.8333, 0.5, 0.4229], ["Si", 0.0, 0.8333, 0.4229], ["Si", 0.0, 0.3333, 0.4229], ["C", 1.0, 0.5, 0.4096], ["C", 0.1667, 0.8333, 0.4096], ["C", 0.0, 0.0, 0.4096], ["C", 0.1667, 0.3333, 0.4096], ["C", 0.3333, 0.6667, 0.4096], ["C", 0.3333, 0.1667, 0.4096], ["C", 0.5, 0.5, 0.4096], ["C", 0.6667, 0.8333, 0.4096], ["C", 0.5, 1.0, 0.4096], ["C", 0.6667, 0.3333, 0.4096], ["C", 0.8333, 0.6667, 0.4096], ["C", 0.8333, 0.1667, 0.4096], ["Si", 1.0, 0.5, 0.3693], ["Si", 0.1667, 0.8333, 0.3693], ["Si", 0.0, 0.0, 0.3693], ["Si", 0.1667, 0.3333, 0.3693], ["Si", 0.3333, 0.6667, 0.3693], ["Si", 0.3333, 0.1667, 0.3693], ["Si", 0.5, 0.5, 0.3693], ["Si", 0.6667, 0.8333, 0.3693], ["Si", 0.5, 1.0, 0.3693], ["Si", 0.6667, 0.3333, 0.3693], ["Si", 0.8333, 0.6667, 0.3693], ["Si", 0.8333, 0.1667, 0.3693], ["C", 0.1667, 0.6667, 0.3558], ["C", 0.3333, 0.0, 0.3558], ["C", 0.1667, 0.1667, 0.3558], ["C", 0.3333, 0.5, 0.3558], ["C", 0.5, 0.8333, 0.3558], ["C", 0.5, 0.3333, 0.3558], ["C", 0.6667, 0.6667, 0.3558], ["C", 0.8333, 0.0, 0.3558], ["C", 0.6667, 0.1667, 0.3558], ["C", 0.8333, 0.5, 0.3558], ["C", 0.0, 0.8333, 0.3558], ["C", 0.0, 0.3333, 0.3558], ["H", 0.1667, 0.6667, 0.333], ["H", 0.3333, 0.0, 0.333], ["H", 0.1667, 0.1667, 0.333], ["H", 0.3333, 0.5, 0.333], ["H", 0.5, 0.8333, 0.333], ["H", 0.5, 0.3333, 0.333], ["H", 0.6667, 0.6667, 0.333], ["H", 0.8333, 0.0, 0.333], ["H", 0.6667, 0.1667, 0.333], ["H", 0.8333, 0.5, 0.333], ["H", 0.0, 0.8333, 0.333], ["H", 0.0, 0.3333, 0.333], ["Si", 0.999, 0.4969, 0.9998], ["Si", 0.1707, 0.8354, 0.0024], ["Si", 0.0013, 0.0032, 0.0011], ["Si", 0.1638, 0.3338, 0.0006], ["Si", 0.3366, 0.6703, 0.9999], ["Si", 0.331, 0.1711, 0.0], ["Si", 0.5049, 0.5005, 0.9999], ["Si", 0.6629, 0.8347, 0.999], ["Si", 0.501, 0.0041, 0.9988], ["Si", 0.6649, 0.3263, 0.9985], ["Si", 0.8377, 0.6731, 0.9995], ["Si", 0.8341, 0.1676, 0.0006], ["C", 0.1667, 0.6656, 0.0132], ["C", 0.3355, 0.0049, 0.0132], ["C", 0.1657, 0.1692, 0.0143], ["C", 0.3355, 0.5006, 0.0123], ["C", 0.4997, 0.8373, 0.0136], ["C", 0.5015, 0.3333, 0.0131], ["C", 0.6687, 0.6695, 0.0127], ["C", 0.8324, 0.999, 0.013], ["C", 0.6669, 0.1652, 0.0139], ["C", 0.8316, 0.5005, 0.0116], ["C", 0.0029, 0.8364, 0.0142], ["C", 1.0, 0.3338, 0.0146], ["Si", 0.1666, 0.6661, 0.0536], ["Si", 0.3343, 0.0013, 0.0536], ["Si", 0.1664, 0.1671, 0.054], ["Si", 0.3338, 0.5001, 0.0532], ["Si", 0.5002, 0.8346, 0.0534], ["Si", 0.5005, 0.3332, 0.0533], ["Si", 0.6671, 0.6672, 0.0532], ["Si", 0.8328, 0.9996, 0.0534], ["Si", 0.6665, 0.1662, 0.0536], ["Si", 0.8326, 0.4998, 0.0528], ["Si", 0.0002, 0.8338, 0.054], ["Si", 0.9999, 0.3333, 0.054], ["C", 0.1667, 0.5, 0.0669], ["C", 0.3333, 0.8333, 0.0669], ["C", 0.1667, 1.0, 0.0669], ["C", 0.3333, 0.3333, 0.0669], ["C", 0.5, 0.6667, 0.0669], ["C", 0.5, 0.1667, 0.0669], ["C", 0.6667, 0.5, 0.0669], ["C", 0.8333, 0.8333, 0.0669], ["C", 0.6667, 1.0, 0.0669], ["C", 0.8333, 0.3333, 0.0669], ["C", 0.0, 0.6667, 0.0669], ["C", 0.0, 0.1667, 0.0669], ["Si", 0.1667, 0.5, 0.1073], ["Si", 0.3333, 0.8333, 0.1073], ["Si", 0.1667, 1.0, 0.1073], ["Si", 0.3333, 0.3333, 0.1073], ["Si", 0.5, 0.6667, 0.1073], ["Si", 0.5, 0.1667, 0.1073], ["Si", 0.6667, 0.5, 0.1073], ["Si", 0.8333, 0.8333, 0.1073], ["Si", 0.6667, 1.0, 0.1073], ["Si", 0.8333, 0.3333, 0.1073], ["Si", 0.0, 0.6667, 0.1073], ["Si", 0.0, 0.1667, 0.1073], ["C", 0.1667, 0.6667, 0.1207], ["C", 0.3333, 0.0, 0.1207], ["C", 0.1667, 0.1667, 0.1207], ["C", 0.3333, 0.5, 0.1207], ["C", 0.5, 0.8333, 0.1207], ["C", 0.5, 0.3333, 0.1207], ["C", 0.6667, 0.6667, 0.1207], ["C", 0.8333, 0.0, 0.1207], ["C", 0.6667, 0.1667, 0.1207], ["C", 0.8333, 0.5, 0.1207], ["C", 0.0, 0.8333, 0.1207], ["C", 0.0, 0.3333, 0.1207], ["Si", 0.1667, 0.6667, 0.1609], ["Si", 0.3333, 0.0, 0.1609], ["Si", 0.1667, 0.1667, 0.1609], ["Si", 0.3333, 0.5, 0.1609], ["Si", 0.5, 0.8333, 0.1609], ["Si", 0.5, 0.3333, 0.1609], ["Si", 0.6667, 0.6667, 0.1609], ["Si", 0.8333, 0.0, 0.1609], ["Si", 0.6667, 0.1667, 0.1609], ["Si", 0.8333, 0.5, 0.1609], ["Si", 0.0, 0.8333, 0.1609], ["Si", 0.0, 0.3333, 0.1609], ["C", 1.0, 0.5, 0.1742], ["C", 0.1667, 0.8333, 0.1742], ["C", 0.0, 0.0, 0.1742], ["C", 0.1667, 0.3333, 0.1742], ["C", 0.3333, 0.6667, 0.1742], ["C", 0.3333, 0.1667, 0.1742], ["C", 0.5, 0.5, 0.1742], ["C", 0.6667, 0.8333, 0.1742], ["C", 0.5, 1.0, 0.1742], ["C", 0.6667, 0.3333, 0.1742], ["C", 0.8333, 0.6667, 0.1742], ["C", 0.8333, 0.1667, 0.1742], ["Si", 1.0, 0.5, 0.2146], ["Si", 0.1667, 0.8333, 0.2146], ["Si", 0.0, 0.0, 0.2146], ["Si", 0.1667, 0.3333, 0.2146], ["Si", 0.3333, 0.6667, 0.2146], ["Si", 0.3333, 0.1667, 0.2146], ["Si", 0.5, 0.5, 0.2146], ["Si", 0.6667, 0.8333, 0.2146], ["Si", 0.5, 1.0, 0.2146], ["Si", 0.6667, 0.3333, 0.2146], ["Si", 0.8333, 0.6667, 0.2146], ["Si", 0.8333, 0.1667, 0.2146], ["C", 0.1667, 0.6667, 0.228], ["C", 0.3333, 0.0, 0.228], ["C", 0.1667, 0.1667, 0.228], ["C", 0.3333, 0.5, 0.228], ["C", 0.5, 0.8333, 0.228], ["C", 0.5, 0.3333, 0.228], ["C", 0.6667, 0.6667, 0.228], ["C", 0.8333, 0.0, 0.228], ["C", 0.6667, 0.1667, 0.228], ["C", 0.8333, 0.5, 0.228], ["C", 0.0, 0.8333, 0.228], ["C", 0.0, 0.3333, 0.228], ["H", 0.1667, 0.6667, 0.2508], ["H", 0.3333, 0.0, 0.2508], ["H", 0.1667, 0.1667, 0.2508], ["H", 0.3333, 0.5, 0.2508], ["H", 0.5, 0.8333, 0.2508], ["H", 0.5, 0.3333, 0.2508], ["H", 0.6667, 0.6667, 0.2508], ["H", 0.8333, 0.0, 0.2508], ["H", 0.6667, 0.1667, 0.2508], ["H", 0.8333, 0.5, 0.2508], ["H", 0.0, 0.8333, 0.2508], ["H", 0.0, 0.3333, 0.2508], ["O", 0.7782, 0.0776, 0.7195], ["O", 0.2377, 0.8452, 0.8685], ["Ta", 0.391, 0.6714, 0.7321], ["O", 0.0262, 0.2036, 0.9187], ["Ta", 0.9637, 0.3257, 0.9376], ["O", 0.2499, 0.4907, 0.7565], ["O", 0.1177, 0.2769, 0.8532], ["Ge", 0.1552, 0.4449, 0.8402], ["O", 0.6755, 0.3204, 0.6179], ["O", 0.7209, 0.6322, 0.8506], ["O", 0.7867, 0.2691, 0.9183], ["O", 0.1932, 0.1217, 0.6696], ["O", 0.3142, 0.7642, 0.9157], ["O", 0.2859, 0.8677, 0.661], ["Ta", 0.0862, 0.4573, 0.6918], ["O", 0.8954, 0.623, 0.8127], ["O", 0.9736, 0.3798, 0.725], ["O", 0.0883, 0.6046, 0.6704], ["O", 0.231, 0.2338, 0.7837], ["Ge", 0.3551, 0.0219, 0.6399], ["Ta", 0.8602, 0.691, 0.8797], ["O", 0.5865, 0.1504, 0.8323], ["O", 0.8118, 0.0454, 0.8468], ["O", 0.8441, 0.1776, 0.9663], ["Ta", 0.144, 0.2961, 0.7573], ["O", 0.1628, 0.9484, 0.7215], ["Ta", 0.4911, 0.7976, 0.9361], ["O", 0.039, 0.0218, 0.8193], ["O", 0.6593, 0.7341, 0.669], ["Ta", 0.6891, 0.1857, 0.644], ["O", 0.3057, 0.5318, 0.8163], ["O", 0.1741, 0.841, 0.9668], ["O", 0.9562, 0.2211, 0.7704], ["O", 0.1404, 0.9024, 0.7781], ["Ta", 0.8012, 0.2114, 0.7461], ["O", 0.9958, 0.4763, 0.9656], ["Ta", 0.9803, 0.068, 0.8537], ["O", 0.6486, 0.0162, 0.6651], ["O", 0.7224, 0.5985, 0.9085], ["Ta", 0.708, 0.5981, 0.8099], ["O", 0.5193, 0.5266, 0.6202], ["O", 0.6663, 0.8359, 0.6167], ["O", 0.6429, 0.8309, 0.9648], ["Ta", 0.0378, 0.8512, 0.9447], ["O", 0.066, 0.485, 0.9126], ["Ge", 0.6663, 0.6896, 0.6341], ["O", 0.6521, 0.2938, 0.9648], ["Ta", 0.4451, 0.7252, 0.8088], ["O", 0.9419, 0.897, 0.8759], ["O", 0.4143, 0.1343, 0.7839], ["O", 0.7662, 0.3195, 0.6739], ["Ta", 0.6043, 0.2212, 0.7967], ["O", 0.9251, 0.6674, 0.7299], ["O", 0.4461, 0.8617, 0.8336], ["O", 0.1545, 0.3026, 0.6193], ["O", 0.349, 0.6818, 0.9657], ["O", 0.4832, 0.0889, 0.8917], ["O", 0.1456, 0.0212, 0.9205], ["Ge", 0.9573, 0.5154, 0.7967], ["O", 0.5237, 0.4991, 0.9649], ["O", 0.8041, 0.3718, 0.7797], ["Ta", 0.0571, 0.1482, 0.6482], ["O", 0.6541, 0.1025, 0.7737], ["O", 0.3208, 0.1405, 0.6188], ["O", 0.0065, 0.423, 0.8207], ["O", 0.9643, 0.6043, 0.8685], ["O", 0.0243, 0.5455, 0.6187], ["Ta", 0.1862, 0.2001, 0.937], ["Ta", 0.5327, 0.48, 0.9257], ["O", 0.044, 0.3038, 0.6684], ["O", 0.0014, 0.0116, 0.6178], ["O", 0.5936, 0.4019, 0.8064], ["O", 0.3065, 0.0753, 0.8367], ["O", 0.4971, 0.0095, 0.9636], ["O", 0.6663, 0.2658, 0.7288], ["O", 0.3161, 0.6822, 0.6201], ["Ta", 0.1097, 0.7741, 0.7446], ["O", 0.3141, 0.1845, 0.9657], ["Ge", 0.2228, 0.1151, 0.7065], ["O", 0.5255, 0.8243, 0.7099], ["Ge", 0.1754, 0.7007, 0.6382], ["O", 0.6681, 0.5015, 0.7004], ["O", 0.1726, 0.8432, 0.6159], ["Ta", 0.7115, 0.9169, 0.6895], ["O", 0.5027, 0.025, 0.618], ["O", 0.5093, 0.653, 0.9171], ["O", 0.8277, 0.1715, 0.619], ["O", 0.7425, 0.653, 0.7704], ["Ta", 0.4117, 0.0011, 0.8572], ["Ta", 0.2197, 0.0645, 0.8008], ["O", 0.4996, 0.1635, 0.6626], ["O", 0.0152, 0.0071, 0.9657], ["Ta", 0.5941, 0.16, 0.9304], ["O", 0.1417, 0.2067, 0.7229], ["O", 0.2393, 0.7304, 0.7271], ["O", 0.8969, 0.0182, 0.6699], ["O", 0.6045, 0.9824, 0.9197], ["O", 0.2781, 0.531, 0.7011], ["O", 0.4325, 0.7648, 0.771], ["O", 0.5271, 0.6016, 0.7347], ["O", 0.795, 0.8368, 0.7188], ["O", 0.0174, 0.7354, 0.9132], ["O", 0.2211, 0.5809, 0.8653], ["Ta", 0.1513, 0.6639, 0.8922], ["Ta", 0.5989, 0.3054, 0.6963], ["O", 0.8161, 0.6794, 0.6197], ["O", 0.5473, 0.3134, 0.9194], ["O", 0.8654, 0.708, 0.9648], ["O", 0.1472, 0.3218, 0.9655], ["O", 0.6126, 0.7185, 0.811], ["Ta", 0.7264, 0.6519, 0.7305], ["O", 0.329, 0.3559, 0.9162], ["O", 0.4076, 0.2332, 0.7103], ["O", 0.0886, 0.6323, 0.7737]]}, "structure_after_r2scan": {"lattice_angstrom": [[9.228, 5.328, 0.0], [-9.228, 5.328, 0.0], [0.0, 0.0, 46.939]], "sites_fractional": [["Si", 0.0039, 0.5095, 0.5847], ["Si", 0.1665, 0.8345, 0.5811], ["Si", 0.9999, 0.0006, 0.583], ["Si", 0.1645, 0.3282, 0.5854], ["Si", 0.3299, 0.668, 0.5848], ["Si", 0.3307, 0.1626, 0.584], ["Si", 0.5009, 0.5026, 0.5847], ["Si", 0.6662, 0.8351, 0.5822], ["Si", 0.4989, 0.0015, 0.5822], ["Si", 0.6679, 0.3324, 0.584], ["Si", 0.8306, 0.6676, 0.5841], ["Si", 0.8333, 0.1679, 0.5833], ["C", 0.168, 0.669, 0.5691], ["C", 0.3336, 0.001, 0.5692], ["C", 0.1672, 0.1661, 0.5701], ["C", 0.3314, 0.4994, 0.5725], ["C", 0.498, 0.8337, 0.5707], ["C", 0.499, 0.3332, 0.5721], ["C", 0.6654, 0.6671, 0.5696], ["C", 0.834, 0.0021, 0.5701], ["C", 0.6667, 0.1664, 0.5697], ["C", 0.833, 0.5015, 0.5713], ["C", 0.9978, 0.8328, 0.5704], ["C", 0.0012, 0.337, 0.572], ["Si", 0.167, 0.6667, 0.5298], ["Si", 0.3335, 0.0004, 0.5295], ["Si", 0.167, 0.1667, 0.5302], ["Si", 0.3327, 0.4997, 0.5311], ["Si", 0.4991, 0.833, 0.5302], ["Si", 0.4996, 0.3333, 0.5309], ["Si", 0.6663, 0.6662, 0.53], ["Si", 0.8336, 0.0005, 0.53], ["Si", 0.6668, 0.1665, 0.5299], ["Si", 0.8333, 0.5003, 0.5307], ["Si", 0.9991, 0.8328, 0.53], ["Si", 0.0004, 0.3343, 0.5309], ["C", 0.1667, 0.5, 0.5169], ["C", 0.3333, 0.8333, 0.5169], ["C", 0.1667, 1.0, 0.5169], ["C", 0.3333, 0.3333, 0.5169], ["C", 0.5, 0.6667, 0.5169], ["C", 0.5, 0.1667, 0.5169], ["C", 0.6667, 0.5, 0.5169], ["C", 0.8333, 0.8333, 0.5169], ["C", 0.6667, 1.0, 0.5169], ["C", 0.8333, 0.3333, 0.5169], ["C", 0.0, 0.6667, 0.5169], ["C", 0.0, 0.1667, 0.5169], ["Si", 0.1667, 0.5, 0.4765], ["Si", 0.3333, 0.8333, 0.4765], ["Si", 0.1667, 1.0, 0.4765], ["Si", 0.3333, 0.3333, 0.4765], ["Si", 0.5, 0.6667, 0.4765], ["Si", 0.5, 0.1667, 0.4765], ["Si", 0.6667, 0.5, 0.4765], ["Si", 0.8333, 0.8333, 0.4765], ["Si", 0.6667, 1.0, 0.4765], ["Si", 0.8333, 0.3333, 0.4765], ["Si", 0.0, 0.6667, 0.4765], ["Si", 0.0, 0.1667, 0.4765], ["C", 0.1667, 0.6667, 0.4631], ["C", 0.3333, 0.0, 0.4631], ["C", 0.1667, 0.1667, 0.4631], ["C", 0.3333, 0.5, 0.4631], ["C", 0.5, 0.8333, 0.4631], ["C", 0.5, 0.3333, 0.4631], ["C", 0.6667, 0.6667, 0.4631], ["C", 0.8333, 0.0, 0.4631], ["C", 0.6667, 0.1667, 0.4631], ["C", 0.8333, 0.5, 0.4631], ["C", 0.0, 0.8333, 0.4631], ["C", 0.0, 0.3333, 0.4631], ["Si", 0.1667, 0.6667, 0.4229], ["Si", 0.3333, 0.0, 0.4229], ["Si", 0.1667, 0.1667, 0.4229], ["Si", 0.3333, 0.5, 0.4229], ["Si", 0.5, 0.8333, 0.4229], ["Si", 0.5, 0.3333, 0.4229], ["Si", 0.6667, 0.6667, 0.4229], ["Si", 0.8333, 0.0, 0.4229], ["Si", 0.6667, 0.1667, 0.4229], ["Si", 0.8333, 0.5, 0.4229], ["Si", 0.0, 0.8333, 0.4229], ["Si", 0.0, 0.3333, 0.4229], ["C", 1.0, 0.5, 0.4096], ["C", 0.1667, 0.8333, 0.4096], ["C", 0.0, 0.0, 0.4096], ["C", 0.1667, 0.3333, 0.4096], ["C", 0.3333, 0.6667, 0.4096], ["C", 0.3333, 0.1667, 0.4096], ["C", 0.5, 0.5, 0.4096], ["C", 0.6667, 0.8333, 0.4096], ["C", 0.5, 1.0, 0.4096], ["C", 0.6667, 0.3333, 0.4096], ["C", 0.8333, 0.6667, 0.4096], ["C", 0.8333, 0.1667, 0.4096], ["Si", 1.0, 0.5, 0.3693], ["Si", 0.1667, 0.8333, 0.3693], ["Si", 0.0, 0.0, 0.3693], ["Si", 0.1667, 0.3333, 0.3693], ["Si", 0.3333, 0.6667, 0.3693], ["Si", 0.3333, 0.1667, 0.3693], ["Si", 0.5, 0.5, 0.3693], ["Si", 0.6667, 0.8333, 0.3693], ["Si", 0.5, 1.0, 0.3693], ["Si", 0.6667, 0.3333, 0.3693], ["Si", 0.8333, 0.6667, 0.3693], ["Si", 0.8333, 0.1667, 0.3693], ["C", 0.1667, 0.6667, 0.3558], ["C", 0.3333, 0.0, 0.3558], ["C", 0.1667, 0.1667, 0.3558], ["C", 0.3333, 0.5, 0.3558], ["C", 0.5, 0.8333, 0.3558], ["C", 0.5, 0.3333, 0.3558], ["C", 0.6667, 0.6667, 0.3558], ["C", 0.8333, 0.0, 0.3558], ["C", 0.6667, 0.1667, 0.3558], ["C", 0.8333, 0.5, 0.3558], ["C", 0.0, 0.8333, 0.3558], ["C", 0.0, 0.3333, 0.3558], ["H", 0.1667, 0.6667, 0.333], ["H", 0.3333, 0.0, 0.333], ["H", 0.1667, 0.1667, 0.333], ["H", 0.3333, 0.5, 0.333], ["H", 0.5, 0.8333, 0.333], ["H", 0.5, 0.3333, 0.333], ["H", 0.6667, 0.6667, 0.333], ["H", 0.8333, 0.0, 0.333], ["H", 0.6667, 0.1667, 0.333], ["H", 0.8333, 0.5, 0.333], ["H", 0.0, 0.8333, 0.333], ["H", 0.0, 0.3333, 0.333], ["Si", 0.9981, 0.4945, 0.0], ["Si", 0.1695, 0.833, 0.0022], ["Si", 0.0007, 0.0003, 0.001], ["Si", 0.1625, 0.3311, 0.0008], ["Si", 0.3362, 0.6682, 0.9999], ["Si", 0.3301, 0.1689, 0.0002], ["Si", 0.5043, 0.4978, 1.0], ["Si", 0.6627, 0.8323, 0.9995], ["Si", 0.5, 0.0017, 0.9992], ["Si", 0.6644, 0.3243, 0.9988], ["Si", 0.8365, 0.6701, 0.9996], ["Si", 0.8325, 0.1648, 0.001], ["C", 0.1663, 0.6638, 0.013], ["C", 0.3341, 0.0025, 0.0131], ["C", 0.1647, 0.1668, 0.0143], ["C", 0.3348, 0.4984, 0.0121], ["C", 0.4992, 0.8351, 0.0137], ["C", 0.5008, 0.3311, 0.0131], ["C", 0.668, 0.6671, 0.0126], ["C", 0.8322, 0.9969, 0.013], ["C", 0.6662, 0.1633, 0.014], ["C", 0.8311, 0.4986, 0.0116], ["C", 0.002, 0.8338, 0.0141], ["C", 0.999, 0.3316, 0.0147], ["Si", 0.1665, 0.6658, 0.0535], ["Si", 0.334, 0.0009, 0.0536], ["Si", 0.1661, 0.1666, 0.054], ["Si", 0.3337, 0.4996, 0.0531], ["Si", 0.5001, 0.8342, 0.0535], ["Si", 0.5003, 0.3327, 0.0534], ["Si", 0.6669, 0.6667, 0.0533], ["Si", 0.8328, 0.9993, 0.0534], ["Si", 0.6663, 0.1657, 0.0537], ["Si", 0.8324, 0.4994, 0.0529], ["Si", 0.0001, 0.8334, 0.054], ["Si", 0.9997, 0.3329, 0.0541], ["C", 0.1667, 0.5, 0.0669], ["C", 0.3333, 0.8333, 0.0669], ["C", 0.1667, 1.0, 0.0669], ["C", 0.3333, 0.3333, 0.0669], ["C", 0.5, 0.6667, 0.0669], ["C", 0.5, 0.1667, 0.0669], ["C", 0.6667, 0.5, 0.0669], ["C", 0.8333, 0.8333, 0.0669], ["C", 0.6667, 1.0, 0.0669], ["C", 0.8333, 0.3333, 0.0669], ["C", 0.0, 0.6667, 0.0669], ["C", 0.0, 0.1667, 0.0669], ["Si", 0.1667, 0.5, 0.1073], ["Si", 0.3333, 0.8333, 0.1073], ["Si", 0.1667, 1.0, 0.1073], ["Si", 0.3333, 0.3333, 0.1073], ["Si", 0.5, 0.6667, 0.1073], ["Si", 0.5, 0.1667, 0.1073], ["Si", 0.6667, 0.5, 0.1073], ["Si", 0.8333, 0.8333, 0.1073], ["Si", 0.6667, 1.0, 0.1073], ["Si", 0.8333, 0.3333, 0.1073], ["Si", 0.0, 0.6667, 0.1073], ["Si", 0.0, 0.1667, 0.1073], ["C", 0.1667, 0.6667, 0.1207], ["C", 0.3333, 0.0, 0.1207], ["C", 0.1667, 0.1667, 0.1207], ["C", 0.3333, 0.5, 0.1207], ["C", 0.5, 0.8333, 0.1207], ["C", 0.5, 0.3333, 0.1207], ["C", 0.6667, 0.6667, 0.1207], ["C", 0.8333, 0.0, 0.1207], ["C", 0.6667, 0.1667, 0.1207], ["C", 0.8333, 0.5, 0.1207], ["C", 0.0, 0.8333, 0.1207], ["C", 0.0, 0.3333, 0.1207], ["Si", 0.1667, 0.6667, 0.1609], ["Si", 0.3333, 0.0, 0.1609], ["Si", 0.1667, 0.1667, 0.1609], ["Si", 0.3333, 0.5, 0.1609], ["Si", 0.5, 0.8333, 0.1609], ["Si", 0.5, 0.3333, 0.1609], ["Si", 0.6667, 0.6667, 0.1609], ["Si", 0.8333, 0.0, 0.1609], ["Si", 0.6667, 0.1667, 0.1609], ["Si", 0.8333, 0.5, 0.1609], ["Si", 0.0, 0.8333, 0.1609], ["Si", 0.0, 0.3333, 0.1609], ["C", 1.0, 0.5, 0.1742], ["C", 0.1667, 0.8333, 0.1742], ["C", 0.0, 0.0, 0.1742], ["C", 0.1667, 0.3333, 0.1742], ["C", 0.3333, 0.6667, 0.1742], ["C", 0.3333, 0.1667, 0.1742], ["C", 0.5, 0.5, 0.1742], ["C", 0.6667, 0.8333, 0.1742], ["C", 0.5, 1.0, 0.1742], ["C", 0.6667, 0.3333, 0.1742], ["C", 0.8333, 0.6667, 0.1742], ["C", 0.8333, 0.1667, 0.1742], ["Si", 1.0, 0.5, 0.2146], ["Si", 0.1667, 0.8333, 0.2146], ["Si", 0.0, 0.0, 0.2146], ["Si", 0.1667, 0.3333, 0.2146], ["Si", 0.3333, 0.6667, 0.2146], ["Si", 0.3333, 0.1667, 0.2146], ["Si", 0.5, 0.5, 0.2146], ["Si", 0.6667, 0.8333, 0.2146], ["Si", 0.5, 1.0, 0.2146], ["Si", 0.6667, 0.3333, 0.2146], ["Si", 0.8333, 0.6667, 0.2146], ["Si", 0.8333, 0.1667, 0.2146], ["C", 0.1667, 0.6667, 0.228], ["C", 0.3333, 0.0, 0.228], ["C", 0.1667, 0.1667, 0.228], ["C", 0.3333, 0.5, 0.228], ["C", 0.5, 0.8333, 0.228], ["C", 0.5, 0.3333, 0.228], ["C", 0.6667, 0.6667, 0.228], ["C", 0.8333, 0.0, 0.228], ["C", 0.6667, 0.1667, 0.228], ["C", 0.8333, 0.5, 0.228], ["C", 0.0, 0.8333, 0.228], ["C", 0.0, 0.3333, 0.228], ["H", 0.1667, 0.6667, 0.2508], ["H", 0.3333, 0.0, 0.2508], ["H", 0.1667, 0.1667, 0.2508], ["H", 0.3333, 0.5, 0.2508], ["H", 0.5, 0.8333, 0.2508], ["H", 0.5, 0.3333, 0.2508], ["H", 0.6667, 0.6667, 0.2508], ["H", 0.8333, 0.0, 0.2508], ["H", 0.6667, 0.1667, 0.2508], ["H", 0.8333, 0.5, 0.2508], ["H", 0.0, 0.8333, 0.2508], ["H", 0.0, 0.3333, 0.2508], ["O", 0.7912, 0.0595, 0.7191], ["O", 0.2449, 0.827, 0.8666], ["Ta", 0.4112, 0.646, 0.7314], ["O", 0.0219, 0.1955, 0.9195], ["Ta", 0.9624, 0.3187, 0.9386], ["O", 0.2675, 0.4549, 0.7538], ["O", 0.1178, 0.2476, 0.8517], ["Ge", 0.1528, 0.4183, 0.8407], ["O", 0.674, 0.3138, 0.6184], ["O", 0.7283, 0.6119, 0.849], ["O", 0.7865, 0.2651, 0.9186], ["O", 0.1995, 0.0869, 0.6695], ["O", 0.3187, 0.7518, 0.9146], ["O", 0.283, 0.8553, 0.6612], ["Ta", 0.1211, 0.4563, 0.6939], ["O", 0.9048, 0.599, 0.8122], ["O", 0.9885, 0.3607, 0.7246], ["O", 0.1056, 0.5825, 0.6694], ["O", 0.2401, 0.2043, 0.7844], ["Ge", 0.344, 0.0104, 0.6399], ["Ta", 0.8608, 0.6708, 0.8795], ["O", 0.5966, 0.1299, 0.831], ["O", 0.8165, 0.0146, 0.8403], ["O", 0.838, 0.1705, 0.9665], ["Ta", 0.1539, 0.2617, 0.7569], ["O", 0.1862, 0.9123, 0.7202], ["Ta", 0.495, 0.7898, 0.9364], ["O", 0.0467, 0.9849, 0.8172], ["O", 0.6679, 0.724, 0.6685], ["Ta", 0.6814, 0.1706, 0.6431], ["O", 0.2971, 0.5061, 0.8158], ["O", 0.1714, 0.8373, 0.9664], ["O", 0.9691, 0.201, 0.7701], ["O", 0.1598, 0.87, 0.7769], ["Ta", 0.8177, 0.1967, 0.7452], ["O", 0.9934, 0.4713, 0.9658], ["Ta", 0.9823, 0.0387, 0.85], ["O", 0.6526, 0.0016, 0.665], ["O", 0.7203, 0.5756, 0.9078], ["Ta", 0.7181, 0.5776, 0.8085], ["O", 0.5177, 0.5217, 0.6199], ["O", 0.6655, 0.8298, 0.6168], ["O", 0.6445, 0.8269, 0.9651], ["Ta", 0.034, 0.8421, 0.9441], ["O", 0.0671, 0.4776, 0.9135], ["Ge", 0.6669, 0.6825, 0.6332], ["O", 0.6526, 0.2913, 0.9649], ["Ta", 0.4422, 0.6971, 0.8076], ["O", 0.9386, 0.876, 0.8749], ["O", 0.426, 0.1075, 0.7823], ["O", 0.7623, 0.2986, 0.6737], ["Ta", 0.6157, 0.1979, 0.7952], ["O", 0.9397, 0.6425, 0.73], ["O", 0.4522, 0.8368, 0.8326], ["O", 0.1551, 0.2967, 0.6197], ["O", 0.3502, 0.6797, 0.9656], ["O", 0.4895, 0.0761, 0.8901], ["O", 0.1427, 0.0141, 0.9201], ["Ge", 0.9654, 0.4904, 0.7967], ["O", 0.5247, 0.4929, 0.9648], ["O", 0.8166, 0.3519, 0.778], ["Ta", 0.0758, 0.1405, 0.6485], ["O", 0.6718, 0.0823, 0.7732], ["O", 0.3181, 0.1377, 0.6192], ["O", 0.0001, 0.3935, 0.8223], ["O", 0.9677, 0.5876, 0.8682], ["O", 0.0228, 0.5478, 0.6186], ["Ta", 0.1823, 0.1912, 0.9372], ["Ta", 0.5293, 0.4682, 0.9258], ["O", 0.0792, 0.2965, 0.6718], ["O", 0.0044, 0.0065, 0.6178], ["O", 0.6071, 0.382, 0.8036], ["O", 0.3185, 0.0568, 0.8356], ["O", 0.4953, 0.0063, 0.9639], ["O", 0.6734, 0.2429, 0.729], ["O", 0.3175, 0.6754, 0.6197], ["Ta", 0.1248, 0.7391, 0.7438], ["O", 0.3127, 0.1815, 0.9658], ["Ge", 0.2304, 0.0785, 0.7064], ["O", 0.54, 0.8085, 0.7108], ["Ge", 0.1788, 0.6923, 0.638], ["O", 0.6747, 0.4819, 0.7018], ["O", 0.1795, 0.8429, 0.6162], ["Ta", 0.7221, 0.9073, 0.6883], ["O", 0.4965, 0.0169, 0.6181], ["O", 0.5177, 0.6469, 0.9174], ["O", 0.8222, 0.1631, 0.6186], ["O", 0.7712, 0.652, 0.7703], ["Ta", 0.4225, 0.9815, 0.8564], ["Ta", 0.2312, 0.0335, 0.7996], ["O", 0.4951, 0.1474, 0.663], ["O", 0.0162, 0.0012, 0.9655], ["Ta", 0.5951, 0.1544, 0.9313], ["O", 0.1373, 0.1531, 0.7242], ["O", 0.2283, 0.6666, 0.7238], ["O", 0.9088, 0.0152, 0.669], ["O", 0.6062, 0.9755, 0.9204], ["O", 0.3158, 0.5133, 0.6992], ["O", 0.4242, 0.736, 0.7696], ["O", 0.5496, 0.5873, 0.737], ["O", 0.8123, 0.8202, 0.7166], ["O", 0.0234, 0.727, 0.9127], ["O", 0.218, 0.5543, 0.8658], ["Ta", 0.1542, 0.6499, 0.8918], ["Ta", 0.6019, 0.2852, 0.6973], ["O", 0.8171, 0.6744, 0.6192], ["O", 0.5359, 0.2946, 0.9196], ["O", 0.8634, 0.7024, 0.9646], ["O", 0.1423, 0.3154, 0.9655], ["O", 0.6041, 0.6802, 0.8089], ["Ta", 0.7487, 0.6405, 0.7303], ["O", 0.3267, 0.3494, 0.9164], ["O", 0.4104, 0.2086, 0.7121], ["O", 0.1025, 0.6009, 0.7739]]}, "definitions": "The barrier for holes is the channel's valence edge less the insulator's, and that for electrons is the insulator's conduction edge less the channel's. By our own rule, the glass's valence edge passes over one filled level for every 20 anions, which in oxides usually puts it 0.2 to 0.7 eV under the highest, and with nitrogen can put it further. Its conduction edge passes over up to as many empty levels that are spread over fewer than ten atoms.", "run_times": ["r²SCAN and HSE06 on the channel's crystal (8 atoms): 8 s on 16 vCPUs (Intel Xeon).", "melt, quench and vibrations of the glass with PET-MAD, 6 runs (102 atoms): 1,553 to 2,145 s each on 4 vCPUs (AMD EPYC).", "r²SCAN relaxation of the glass in the DFT code, 6 runs (102 atoms): 282 to 823 s each on 16 vCPUs (Intel Xeon).", "levels of the glass in the DFT code, once with HSE06 and twice with dielectric-dependent PBE0, 6 runs (102 atoms): 458 to 1,643 s each on 16 vCPUs (Intel Xeon).", "melt and quench of the insulator on the channel with PET-MAD, 10 runs (282 atoms): 891 to 1,731 s each on 16 vCPUs (AMD EPYC, Intel Xeon).", "r²SCAN relaxation of the stack in the DFT code, 10 runs (378 atoms): 292 to 641 s each on 16 vCPUs (Intel Xeon)."]}